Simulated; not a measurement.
{"formula": "Pt2ZrIn", "space_group": "P6_3/mmc", "property": "plasma frequency and Fermi velocity", "method": {"name": "r²SCAN", "program": "The DFT code and BoltzTraP2 26.3.1", "known_error": "In our tests on 28 metals, its plasma frequencies missed the measured ones by 13% in the median and were mostly too high, most of all in the magnets Fe and FeSn, at 1.7 and 2.6 times the measured."}, "notes": ["BoltzTraP2 interpolated the bands from 135 irreducible k-points. The sums over the Fermi surface are at 300 K, without spin–orbit coupling. The plasma frequency is Drude's, unscreened. All electrons are taken to have one mean free path λ, which isn't calculated. Correlations that make electrons heavier are left out."], "structure": {"cell": {"a": 4.48, "c": 8.623}, "sites": [["Pt", "4f", "1/3", "2/3", 0.5906], ["Zr", "2c", "1/3", "2/3", 0.25], ["In", "2a", 0, 0, 0]], "relaxed_in": "r²SCAN", "starting_structure": "a calculated one from the Alexandria database"}, "values": {"plasma_frequency_eV": 4.45, "rms_fermi_velocity_1e5_m_per_s": 5.24, "resistivity_times_mean_free_path_1e-16_ohm_m2": 13.8, "lowest_plasma_frequency_eV": 3.82, "highest_plasma_frequency_eV": 4.74, "resistivity_times_mean_free_path_along_best_axis_1e-16_ohm_m2": 12.7, "resistivity_times_mean_free_path_along_worst_axis_1e-16_ohm_m2": 16.8}, "ground_state": {"method": "r²SCAN", "program": "dft", "energy_above_hull_meV_per_atom": 10, "magnetic_order": "none"}, "notes_on_the_results": {"notes": ["The plasma frequency is 4.74 eV in the ab plane and 3.82 along c, with a root mean square of 4.45. On their own k-mesh, these sums have 0.52 states per eV and atom at the Fermi level.", "The resistivity times λ is 12.7 × 10⁻¹⁶ Ω m² in the ab plane and 16.8 along c, with a harmonic mean of 13.8."]}, "run_times": {"this_property": ["r²SCAN single point with band energies, 2 runs (8 atoms, 405 k-points): 12 s (bands at 64 k-points) and 17 s (bands at 135 k-points) on 4 vCPUs (AMD EPYC).", "r²SCAN single point with band energies (8 atoms, 405 k-points, bands at 320 k-points): 14 s on 16 vCPUs (AMD EPYC).", "BoltzTraP2, band interpolation and Boltzmann transport, 2 runs (8 atoms, 4 bands): 5 s (64 irreducible k-points) and 5 s (135 irreducible k-points) on 4 vCPUs (AMD EPYC).", "Together these used 6.3 vCPU-minutes."]}}